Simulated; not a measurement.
{"formula": "CuAuS", "space_group": "Cmcm", "property": "lattice thermal conductivity", "of": {"temperature_K": 300}, "method": {"name": "the phonons' Boltzmann equation with three-phonon, four-phonon and isotope scattering, and wave-like tunnelling between branches, on forces from r²SCAN", "program": "The DFT code, phono3py 4.13 and FourPhonon 1.3, with our own scripts for the force constants", "known_error": "In our test of r²SCAN near 300 K on 44 crystals that are bonded in three dimensions, it lay typically 13% above single crystals' measured values and 50% above polycrystals', and one in ten was off by a factor of 2."}, "notes": ["Cu and Au are ordered here on sites with like surroundings, over which a real sample may mix them at random. The conductivity is the ordered model's. Scattering by disorder is left out, so the disordered alloy's may be several times lower, above all where it mixes unlike masses.", "The conductivity is a mean over directions, for the perfect lattice as it is at 0 K, whether or not that survives to this temperature.", "The force constants were fitted to the forces in 156 randomly displaced supercells, with Born charges found by perturbation theory with r²SCAN.", "The strongest bonds set the cubic forces' share, which says little of a loosely held atom.", "The carriers' medians are weighted by the heat that each mode carries, and that of the free path needn't be the product of the other two. These medians follow whichever modes still carry the heat, so more scattering can raise them.", "The carriers' speed along a direction is only its part that way, and the figures that name no direction are of the mean.", "Branches are counted from the lowest at each wavevector.", "The phonons' mesh has 2,142 wavevectors, and a listed mode's share of the heat is that of all its equivalent wavevectors together. The modes nearest Γ also stand for the longer waves that the mesh misses, so their shares, and those of the lowest frequencies, depend on the mesh. The four-phonon rates are sampled at random, so the lifetime and share of a mode that is scattered mostly that way can be far off.", "Tunnelling between branches is in the conductivity, and is left out of the shares of the heat and of the medians.", "Wavevectors q are in the reciprocal axes of the conventional cell.", "The values leave out spin–orbit coupling.", "The remaining notes are on the crystal's structure and ground state.", "r²SCAN puts Cu's and Ag's filled d levels too high, so such a compound's gap is typically 0.6 to 1.1 eV too narrow, and can close."], "caution": "Some of these results are doubtful; see the notes after them.", "values": {"conductivity_W_per_m_K": 3.0, "conductivity_by_axis_W_per_m_K": {"a": 4.2, "b": 1.6, "c": 3.1}, "isotopically_pure_conductivity_W_per_m_K": 3.0, "conductivity_in_100_nm_grains_W_per_m_K": 2.3, "conductivity_by_axis_within_one_100_nm_grain_W_per_m_K": {"a": 3.4, "b": 1.1, "c": 2.4}, "frequency_below_which_heat_is_carried_in_100_nm_grains_cm-1": {"50%": 37, "90%": 159}, "percent_of_heat_by_the_lowest_three_branches_in_100_nm_grains": 64, "lattice_thermal_diffusivity_mm2_per_s": 1.6, "isochoric_heat_capacity_MJ_per_m3_K": 1.85, "heat_carriers": {"median_free_path_nm": 19, "median_speed_km_per_s": 1.8, "median_lifetime_ps": 10, "percent_of_heat_capacity_that_carries_half_the_heat": 2.7}, "heat_carriers_along_the_best_direction": {"median_speed_km_per_s": 2.3, "median_lifetime_ps": 8.0, "percent_of_heat_capacity_that_carries_half_the_heat": 1.4}, "heat_carriers_along_the_worst_direction": {"median_speed_km_per_s": 1.0, "median_lifetime_ps": 19, "percent_of_heat_capacity_that_carries_half_the_heat": 0.52}, "frequency_below_which_heat_is_carried_cm-1": {"50%": 33, "90%": 143}, "percent_of_heat_by_frequency_cm-1": {"0 to 20": 23, "20 to 40": 41, "40 to 60": 16, "60 to 80": 5, "80 to 100": 3, "100 to 120": 2, "120 to 140": 0, "140 to 160": 3, "160 to 180": 4, "over 180": 4}, "percent_of_heat_by_branch": {"1": 24, "2": 27, "3": 19, "4": 8, "5": 2, "6": 4, "7 to 18": 16}, "modes_that_carry_the_most_heat": [{"branch": 2, "at": "q = (1/17, 0, 1/9)", "equivalent_wavevectors": 4, "frequency_cm-1": 13, "speed_km_per_s": 1.8, "lifetime_ps": 150, "percent_of_heat": 1.7}, {"branch": 3, "at": "q = (1/17, 0, 0)", "equivalent_wavevectors": 2, "frequency_cm-1": 19, "speed_km_per_s": 3.5, "lifetime_ps": 69, "percent_of_heat": 1.5}, {"branch": 2, "at": "q = (1/17, 1/7, 2/9)", "equivalent_wavevectors": 8, "frequency_cm-1": 19, "speed_km_per_s": 2.7, "lifetime_ps": 37, "percent_of_heat": 1.4}, {"branch": 2, "at": "q = (1/17, 1/7, 1/9)", "equivalent_wavevectors": 8, "frequency_cm-1": 17, "speed_km_per_s": 2.1, "lifetime_ps": 46, "percent_of_heat": 1.3}, {"branch": 3, "at": "q = (0, 1/7, 0)", "equivalent_wavevectors": 2, "frequency_cm-1": 18, "speed_km_per_s": 3.2, "lifetime_ps": 56, "percent_of_heat": 1.2}, {"branch": 3, "at": "q = (0, 0, 1/9)", "equivalent_wavevectors": 2, "frequency_cm-1": 17, "speed_km_per_s": 3.1, "lifetime_ps": 60, "percent_of_heat": 1.2}, {"branch": 2, "at": "q = (1/17, 1/7, 0)", "equivalent_wavevectors": 4, "frequency_cm-1": 12, "speed_km_per_s": 1.6, "lifetime_ps": 97, "percent_of_heat": 0.9}, {"branch": 2, "at": "q = (1/17, 2/7, 2/9)", "equivalent_wavevectors": 8, "frequency_cm-1": 22, "speed_km_per_s": 2.4, "lifetime_ps": 31, "percent_of_heat": 0.9}], "heat_capacity_weighted_anharmonic_linewidth_percent_of_frequency": 3.3, "that_linewidth_without_four_phonon_scattering_percent": 1.7, "cubic_forces_at_classical_thermal_displacements_percent_of_harmonic": 23, "four_phonon_percent_of_heat_carrying_phonons_scattering": 21, "tunnelling_percent_of_conductivity": 3}, "structure": {"cell": {"a": 4.121, "b": 8.576, "c": 6.991}, "sites": [["Cu", "4c", 0, 0.2377, 0.25], ["Au", "4a", 0, 0, 0], ["S", "4c", 0, 0.8218, 0.25]], "relaxed_in": "r²SCAN", "starting_structure": "a calculated one from the Alexandria database"}, "ground_state": {"method": "r²SCAN", "program": "dft", "energy_above_hull_meV_per_atom": 40, "magnetic_order": "none"}, "notes_on_the_results": {"notes": ["The conductivity would be 30% higher without four-phonon scattering, and 1% lower in the relaxation-time approximation.", "Our own correction for the longest sound waves, which phono3py's mesh samples poorly, gives 6% of the conductivity.", "The grains' walls are taken to scatter every phonon. The conductivity in grains includes 0.09 W/(m K) of tunnelling, which was calculated again with the walls' scattering added to the modes' widths. The values by axis within one grain include tunnelling.", "Tunnelling isn't calculated again for the mean values without four-phonon scattering and with one isotope of each element, but is held at 0.09 W/(m K).", "By the fitted force constants, the lowest optical mode at Γ is 30 cm⁻¹, moving the atoms mostly along a, with 68% of its kinetic energy on Cu and 32% on S; and the lowest mode of the waves that double the cell, at q = (0, 0, 1/2), is 15 cm⁻¹, moving the atoms mostly along a, with 51% of its kinetic energy on Au, 33% on Cu and 16% on S. Under 40 cm⁻¹ the fit can be off by tens of cm⁻¹, and can hide a weak instability. A mode can be low because its atoms are heavy, so these shares needn't show which atom is held most loosely.", "A separate calculation of its harmonic spectrum, by frozen waves, found no imaginary mode at its own wavevectors."]}, "run_times": {"this_property": ["Drawing of randomly displaced supercells: 1 s on 4 vCPUs (AMD EPYC).", "r²SCAN single point, 148 runs: from 8 s (18 atoms, 16 k-points) to 32 s (30 atoms, 12 k-points) on 4 vCPUs (AMD EPYC), summing to 46 min.", "r²SCAN single point, 12 runs (30 atoms): from 9 s (16 k-points) to 19 s (3×3×3 k-mesh) on 16 vCPUs (AMD EPYC), summing to 2.5 min.", "r²SCAN DFPT permittivity and Born charges with their ground state (6 atoms, 192 k-points, 756-point k-mesh for the density and further k-points of its own for the field's response): 50 s on 16 vCPUs (AMD EPYC).", "phono3py and FourPhonon, phonon Boltzmann transport with three-phonon scattering and randomly sampled four-phonon processes, after a fit of force constants to given forces (6 atoms, 2,142 three-phonon q-points): 6.7 min on 16 vCPUs (AMD EPYC).", "Together these used 5.7 vCPU-hours."]}}